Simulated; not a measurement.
{"title": "A matched pair for the selective deposition of Co: CCTBA, with aniline as the inhibitor, on TiN(100) and on SiO₂", "precursor": "CCTBA [dicobalt hexacarbonyl tert-butylacetylene]", "inhibitor": "aniline", "co-reactant": "H₂ [hydrogen]", "series": ["Selective deposition: CCTBA [dicobalt hexacarbonyl tert-butylacetylene], after aniline, on two surfaces. The first is each member in turn, and the second is amorphous SiO₂ with 4.1 OH per nm²", "Selective deposition: each precursor, after aniline, on two surfaces. The first is bare TiN(100), and the second is amorphous SiO₂ with 4.1 OH per nm²"], "method": "Plane-wave PAW DFT, on periodic slabs. Learned potentials quenched any glass and proposed the poses and paths, and r²SCAN+rVV10 refined the lowest, so it gives the structures, bond lengths and charges. The other functionals' energies are single points on those structures, with hybrids only where the slab has a gap. A lower pose or path may exist, and only a few sorts of first reaction were searched. On a layer those were up to three sorts at what is left of the surface, and one attack on the inhibitor.", "known_errors": "Such calculations failed our test of whether they predict a measured selectivity. A kinetic rule, which we fixed beforehand, turned their energies into a call of growth on one surface, on the other, or with no selectivity. It was right for 22 of 50 published cases (44%), where always saying “no selectivity” is right for 25. Of the 25 selective cases it got 6 and had 3 backwards, and it called 9 of the other 25 selective. Where all the functionals agreed it was right for 19 of 38. On 24 further cases it got 11, as does that same guess. This tests the slabs, the energies and that rule together, and says nothing of any one energy's accuracy. The simpler comparisons of rates that are given here weren't tested themselves, and neither they nor the methods' agreement should be read as a forecast of whether or where a film grows. Each surface is one small, ideal patch, which is taken to stay as it is. A rate is that of the most reactive site that was found, however scarce, so a face with few such sites can seem as reactive as one with many. Steps, grain boundaries, dirt, later reactions, the precursor's decomposition in the gas and the growth of nuclei are left out, so a ratio of first steps' rates isn't a film's selectivity. This method's transition states missed our check against measurements: r²SCAN+rVV10 put 18 of 19, mostly of small molecules on silicon and metals, lower against the gas than experiments do, and was off by 0.38 eV on average (76% of their mean size, or 3.7 decades in a rate at 250 °C), and rev-vdW-DF2 by 0.30 eV (59%). A second check judged r²SCAN+rVV10's mean errors by pass marks that we fixed beforehand. Its measurements are mostly of small molecules, and its desorptions mostly of weakly bound ones, near 200 K. The 55 free-energy barriers to desorption from metals were 22% off, mostly too high, which passes, but is no better than guessing one value for all (rev-vdW-DF2 was 30% off, mostly too low, and misses). Without Au and Ag r²SCAN+rVV10's error is 32%, which would miss. The 31 on bare oxides and graphite were 18% off, which passes (rev-vdW-DF2 was 29% off, and misses). The 20 prefactors of desorption were 1.5 decades off, mostly too high, which only just passes, but is no better than guessing one value for all. The 16 free-energy barriers to a first reaction on metals were 26% off, mostly too low, which misses (rev-vdW-DF2 was 26% off, mostly too low, and misses). The 14 free-energy barriers to a layer's decomposition on metals were 51% off, mostly too high, which misses, and is no better than guessing one value for all (rev-vdW-DF2 was 50% off, and misses). The worst was four times too high, in a perfect layer that left its fragments no free site, and 3 more layers gave no value. The 10 chances that a precursor reacts at a collision were 4.2 decades off, too high in 8, which misses, and is no better than guessing one value for all (rev-vdW-DF2 was 4.0 decades off, too high in 8, and misses). About half of those references are our estimates from the dose that saturates a face, whereas the calculation is for its best site. The 12 chances that H₂ or CH₄ reacts at a collision with a metal were 1.6 decades off, too high in 12, which passes (rev-vdW-DF2 was 1.0 decades off, too high in 10, and passes). The 43 full layers' densities were 27% off, which misses. On metals the outcome was right for 42 of 43 molecules that react on heating, and 18 of 27 that leave whole, which misses. Another 5 of its slowest cases hadn't ended. No rate was checked for a precursor of Mo, Ru or Hf, on a native oxide, or for any precursor on a layer. The SiO₂ slab isn't in its lowest form. The values here count from the slab as it was prepared, unless they say otherwise.", "definitions": "Energies are electronic ones, in eV, with no zero-point term. A binding energy, a top and a reaction energy count from the surface and the molecule apart, and are negative where they lie lower. A reaction's top is its highest saddle, or what stands in for one, and its products may lie higher still. Its barrier is that top above the whole molecule's bound state, as it's given. No barrier was searched between that state and the gas or a path's start, so the desorption barrier is taken as the binding's size. A reaction's values are those of the site where its path was followed, and its product may lie lower at another. A table of the fastest reaction's rates takes each method's own fastest at each temperature. But on a layer each reaction's way in from the gas was followed too, and gives the top where it's the harder step. A layer's loss counts from the intact layer, with any co-reactant apart. It's that of one of the better-held molecules, so a weaker one may go sooner, and the last ones later. A method that has no value for it is given r²SCAN+rVV10's in the fates. Those and the uptakes are a freshly dosed layer's, before any co-reactant. A star marks what is bound to the surface, and ·H a molecule or ligand that has taken up a hydrogen.", "rates": {"about": "Rates are by transition-state theory, from each named method's energies on r²SCAN+rVV10's structures, with a value for each temperature. The spread is the range of the methods' logarithms. rev-vdW-DF2 and optB88-vdW are close kin, so their agreement shows little. Gases are ideal, with their translation, rigid rotation, symmetry number and spin. Calculated vibrations are r²SCAN+rVV10's harmonic ones, of the whole molecule and of the surface's light atoms that it engages. A small imaginary one counts as real, and any under 50 cm⁻¹ is raised to that. Estimated vibrations come from a rule of ours, which turns a gas's rigid motions into soft vibrations and is fitted to calculated ones, so their prefactors are only typical ones. On 919 calculated states, most of them outside that fit, it misses the free energy's thermal part by 12% on average (about 13-fold in a rate at 280 °C), and by far more with bulky ligands, so it's shifted to match a like calculated state where there is one. For a bulky precursor that is bonded or reacting on an insulator's layer, that shift instead comes from fits of ours to how tightly its structure is held, made on about 4,000 calculated states. With each face left out in turn, they miss those states' thermal part by 5% on average (about threefold in a rate at 250 °C). They're less sure in the most crowded states, and at a top that is no saddle. On a conductor's layer the same fits are used, and are less sure, since they were made on insulators. They're corrected there by half of their mean miss on the clean face, for that precursor or else for others. Every site is taken to cover 0.2 nm², to match the calculated one, to ignore its neighbours and to trap each molecule that strikes it while it's empty. Desorption follows from that by detailed balance. “At once” marks a constant over kT/h, about 10¹³ s⁻¹, where this theory fails and no spread is given. A reaction's rate is how fast an unreacted site is converted for good, if that were its only reaction. A product can fall back until its by-product leaves, or until a further step uses it up, which is assumed to take a second. Only the time that a site spends unreacted is counted, so a rate can exceed that step's. A layer's group that leaves as a molecule counts as lost only once it's in the gas. An H atom that splits off an arriving molecule on a metal is assumed not to return. The rate includes the wait for a molecule, so it can't exceed the collisions, and methods that all reach that limit may still differ on the barrier. Tunnelling, other conformers and a weakly bound molecule's free gliding are left out, so the spread isn't the whole error. These are single steps on an ideal face, and not rates of growth.", "celsius": [150, 250, 350], "pressures_Pa": {"precursor": 10, "inhibitor": 100, "co-reactant": 100}}, "surfaces": {"TiN(100)": {"is": "bare TiN(100)", "work_function_eV": {"r²SCAN+rVV10": 2.79}}, "SiO₂": {"is": "amorphous SiO₂ with 4.1 OH per nm²", "note": "This is one patch of 1.5 nm² of one glass, whose sites differ from each other and from other patches'. It has strained small rings, and hollows about 5 Å deep.", "slab's_band_edges_from_the_vacuum_eV": {"r²SCAN+rVV10": {"highest_filled": -8.15, "lowest_empty": -1.93}, "HSE06-D3(BJ)": {"highest_filled": -9.09, "lowest_empty": -1.75}}}}, "precursor_on_the_clean_surfaces": {"SiO₂": {"cell": "1.45 nm², 101 atoms before the gas, 1×1 k-points and 540 eV", "whole_molecule": {"held_by": "2 hydrogen bonds between its O and the face's H", "shortest_distances_Å": {"its O to the face's H": 2.08}, "bader_charge_of_the_bound_molecule_e": 0.0, "binding_energy_eV": {"r²SCAN+rVV10": -1.11, "rev-vdW-DF2": -0.89, "optB88-vdW": -1.36, "HSE06-D3(BJ)": -1.17, "ωB97M-V": -1.16, "spread": "0.47 eV (42%)"}, "vibrations": "calculated", "desorption": {"log10_prefactor_per_second_at_250_C": 19.5, "log10_rate_constant_per_second": {"r²SCAN+rVV10": [7.7, 9.9, 11.5], "rev-vdW-DF2": [10.2, 12.0, "at once"], "optB88-vdW": [7.5, 9.4], "HSE06-D3(BJ)": [7.0, 9.4, 11.0], "ωB97M-V": [7.1, 9.5, 11.1]}}}, "fastest_reaction_by_r²SCAN+rVV10_at_250_C": {"equation": "CCTBA → Co₂(CO)₅(C₆H₁₀)* + CO", "doubts": ["Its top is the highest structure on the lowest way through all that DFT's search calculated, and may be no true saddle.", "Some of these results are doubtful; see the notes after them."], "sort": "loss of its CO to the gas", "lengths_at_its_top_Å": {"Co–C, parting": 3.62, "Co–O, forming": 3.87}, "reaction_energy_with_the_by_product_in_the_gas_eV": {"r²SCAN+rVV10": 0.64, "rev-vdW-DF2": 0.72, "optB88-vdW": 0.42, "HSE06-D3(BJ)": 0.54, "ωB97M-V": 0.4, "spread": "0.32 eV (50%)"}, "the_same_with_the_product_settled_to_a_lower_form_which_the_rates_do_not_use_eV": {"r²SCAN+rVV10": 0.29, "rev-vdW-DF2": 0.41, "optB88-vdW": -0.07, "HSE06-D3(BJ)": 0.12, "ωB97M-V": -0.03, "spread": "0.48 eV (166%)"}, "desorption_barrier_of_the_by_product_eV": {"r²SCAN+rVV10": 0.25, "rev-vdW-DF2": 0.21, "optB88-vdW": 0.34, "HSE06-D3(BJ)": 0.27, "ωB97M-V": 0.27, "spread": "0.13 eV (52%)"}, "vibrations": "calculated and estimated", "log10_prefactor_per_second_at_250_C": 15.2, "notes_on_the_results": {"doubts": ["An approximate top stands in for its transition state, so its rate is rough.", "Its top has no imaginary vibration among the atoms that were moved, so it's very flat, or needs more of the face to move."]}}, "other_reactions": [{"equation": "O–H* + CCTBA → O–Co₂(CO)₆(C₆H₁₀·H)*", "notes_on_the_results": {"doubts": ["At 250 °C its product mostly falls back."]}}]}}, "inhibitor_on_the_clean_surfaces": {"TiN(100)": {"cell": "1.16 nm², 104 atoms before the gas, 3×3 k-points and 510 eV", "whole_molecule": {"held_by": "1 bond between its N and the face's Ti", "shortest_distances_Å": {"its N to the face's Ti": 2.37}, "bader_charge_of_the_bound_molecule_e": -0.05, "binding_energy_eV": {"r²SCAN+rVV10": -1.35, "rev-vdW-DF2": -1.16, "optB88-vdW": -1.31, "spread": "0.19 eV (14%)"}, "vibrations": "calculated", "desorption": {"log10_prefactor_per_second_at_250_C": 17.6, "log10_rate_constant_per_second": {"r²SCAN+rVV10": [2.8, 5.7, 7.6], "rev-vdW-DF2": [5.0, 7.5, 9.1], "optB88-vdW": [3.2, 6.0, 7.9], "spread": [2.2, 1.8, 1.5]}}}, "fastest_reaction_by_r²SCAN+rVV10_at_250_C": {"equation": "aniline → NHPh* + H*, by N–H scission, with the H going to the face's N", "doubts": ["Some of these results are doubtful; see the notes after them."], "sort": "scission of its N–H bond at the face's N", "lengths_at_its_top_Å": {"N–H, parting": 1.37, "H–N, forming": 1.25}, "bader_charge_of_the_gas's_atoms_at_its_end_e": -0.31, "reaction_energy_eV": {"r²SCAN+rVV10": -0.71, "rev-vdW-DF2": -0.42, "optB88-vdW": -0.57, "spread": "0.29 eV (41%)"}, "vibrations": "calculated and estimated", "log10_prefactor_per_second_at_250_C": 12.7, "notes_on_the_results": {"doubts": ["By r²SCAN+rVV10 at 250 °C its H could return within a second, so its rate holds only if that H is carried off."]}}, "other_reactions": [{"equation": "aniline → C₆H₆N* + H*, by C–H scission, on the face's metal atoms", "doubts": ["Some of these results are doubtful; see the notes after them."], "r²SCAN+rVV10": {"reaction_energy_eV": -0.55}, "notes_on_the_results": {"doubts": ["Its reaction energy is that of a lower form of the product, to which no way was calculated."]}}, {"equation": "aniline → C₆H₆N* + H*, by C–H scission, with the H going to the face's N", "r²SCAN+rVV10": {"reaction_energy_eV": -0.03}, "notes_on_the_results": {"doubts": ["At 250 °C its product mostly falls back."]}}]}, "SiO₂": {"cell": "1.45 nm², 101 atoms before the gas, 1×1 k-points and 540 eV", "whole_molecule": {"held_by": "1 hydrogen bond between its N and the face's H", "shortest_distances_Å": {"its N to the face's H": 1.73}, "bader_charge_of_the_bound_molecule_e": 0.11, "binding_energy_eV": {"r²SCAN+rVV10": -1.13, "rev-vdW-DF2": -1.03, "optB88-vdW": -1.3, "HSE06-D3(BJ)": -1.16, "ωB97M-V": -1.17, "spread": "0.27 eV (24%)"}, "vibrations": "calculated", "desorption": {"log10_prefactor_per_second_at_250_C": 17.4, "log10_rate_constant_per_second": {"r²SCAN+rVV10": [7.5, 9.0], "rev-vdW-DF2": [6.3, 8.5, 9.9], "optB88-vdW": [5.8, 7.7], "HSE06-D3(BJ)": [7.2, 8.8], "ωB97M-V": [7.1, 8.7]}}}, "fastest_reaction_by_r²SCAN+rVV10_at_250_C": {"equation": "OH* + aniline → NHPh* + H₂O", "doubts": ["Some of these results are doubtful; see the notes after them."], "sort": "condensation of its N–H with the face's O–H group", "lengths_at_its_top_Å": {"N–H, parting": 1.34, "O–H, parting": 1.34, "Si–N, forming": 1.85, "H–O, forming": 1.18}, "desorption_barrier_of_the_by_product_eV": {"r²SCAN+rVV10": 0.5, "optB88-vdW": 0.46, "HSE06-D3(BJ)": 0.39, "ωB97M-V": 0.47}, "vibrations": "calculated", "log10_prefactor_per_second_at_250_C": 11.8, "notes_on_the_results": {"doubts": ["An approximate top stands in for its transition state, so its rate is rough.", "Its top is a saddle that a separate search of ours found, and wasn't converged again here."]}}, "other_reactions": [{"equation": "aniline → NHPh* + H*, by N–H scission, opening one of the face's Si–O bonds", "r²SCAN+rVV10": {"reaction_energy_eV": -0.46}, "notes_on_the_results": {"doubts": ["At 250 °C its product mostly falls back."]}}]}}, "inhibitor_layers": {"TiN(100)": {"form": "a layer of C₆H₆N from aniline, held by N–Ti bonds (aniline → C₆H₆N* + ½ H₂)", "doubts": ["Some of these results are doubtful; see the notes after them."], "molecules_in_the_cell": 8, "height_Å": 6.5, "bonds_to_the_face": {"N–Ti": {"for_each_molecule": 1.0, "mean_Å": 1.97}}, "share_of_the_face_hidden_from_above": 0.92, "widest_opening_from_above_Å": 0.9, "widest_opening_with_one_missing_Å": 2.0, "energy_of_adding_the_first_eV": {"r²SCAN+rVV10": -1.27, "rev-vdW-DF2": -0.99, "optB88-vdW": -1.19, "spread": "0.28 eV (22%)"}, "loss_by_H₂": {"equation": "C₆H₆N* + H₂ → aniline + H*", "note": "In r²SCAN+rVV10 its top is crossed far faster than this, and the rate is set by the escape of what leaves.", "reaction_energy_with_the_by_product_adsorbed_eV": {"r²SCAN+rVV10": -0.02, "rev-vdW-DF2": 0.06, "optB88-vdW": 0.09, "spread": "0.11 eV"}, "reaction_energy_with_the_by_product_in_the_gas_eV": {"r²SCAN+rVV10": 1.66, "rev-vdW-DF2": 1.6, "optB88-vdW": 1.86, "spread": "0.26 eV (16%)"}, "vibrations": "calculated", "log10_rate_per_molecule_per_second": {"r²SCAN+rVV10": [-11.3, -7.4, -4.8], "rev-vdW-DF2": [-10.7, -6.9], "optB88-vdW": [-13.8, -9.4, -6.5]}}, "notes_on_the_results": {"doubts": ["The program warned of the cell with 4 molecules (density in vacuum).", "The program warned of the cell with 5 molecules (density in vacuum).", "The program warned of the cell with 6 molecules (density in vacuum).", "The program warned of the cell with 7 molecules (density in vacuum).", "The program warned of the cell with 8 molecules (density in vacuum).", "The program warned of the cell with 9 molecules (density in vacuum).", "The program warned of the layer with a hole (density in vacuum)."]}}, "SiO₂": {"form": "a layer of C₆H₆N from aniline, held by N–Si bonds, in place of some of the face's OH (aniline + OH* → C₆H₆N* + H₂O)", "molecules_in_the_cell": 5, "molecules_per_nm2": 3.4, "bonds_to_the_face": {"N–Si": {"mean_Å": 1.7}}, "hydrogen_bonds": {"the face's O–H to its N": {"for_each_molecule": 0.2, "mean_Å": 1.78}, "its N–H to the face's O": {"for_each_molecule": 0.2, "mean_Å": 2.17}}, "share_of_the_face_hidden_from_above": 0.81, "widest_opening_from_above_Å": 3.2, "widest_opening_with_one_missing_Å": 4.3, "energy_of_adding_the_first_eV": {"r²SCAN+rVV10": 0.11, "rev-vdW-DF2": 0.12, "optB88-vdW": -0.07, "HSE06-D3(BJ)": -0.05, "ωB97M-V": 0.0, "spread": "0.19 eV (173%)"}, "notes_on_the_results": {"doubts": ["By r²SCAN+rVV10 this form wouldn't be taken up in 100 s at 100 Pa and then stay for a second, between 100 and 300 °C, so the layer may not form.", "At 200 °C, with the inhibitor at 100 Pa and what it gives off at 0.1 Pa, this layer's free energy is about 0.4 eV a cell above that of a layer of 1 molecule, by r²SCAN+rVV10 and a lone molecule's thermal terms. So it would fill only with more of the inhibitor, or less of that gas."]}}}, "precursor_on_a_full_layer": {"TiN(100)": {"cell": "1.78 nm², with 264 atoms in the slab and its layer, 2×2 k-points and a cutoff of 540 eV", "not_searched": ["The clean face's reaction CCTBA → C₁₂H₉Co₂O₆* + H*, by C–H scission, with the H going to the face's N wasn't searched here."], "whole_molecule": {"held_by": "no bond or hydrogen bond, going by distances", "shortest_distances_Å": {"its H to an inhibitor's H": 2.29}, "height_of_its_Co_above_the_undisturbed_layer's_highest_heavy_atom_Å": 3.8, "bader_charge_of_the_bound_molecule_e": -0.02, "binding_energy_eV": {"r²SCAN+rVV10": -0.63, "rev-vdW-DF2": -0.54, "optB88-vdW": -0.81, "spread": "0.27 eV (43%)"}, "vibrations": "estimated", "desorption": {"log10_rate_constant_per_second": {"r²SCAN+rVV10": [12.8, "at once", "at once"], "rev-vdW-DF2": ["at once", "at once", "at once"], "optB88-vdW": [10.5, 12.2, "at once"]}}}}, "SiO₂": "It wasn't calculated, since this layer isn't shown to stay at any of these temperatures, by any of the methods."}, "precursor_on_a_layer_with_one_molecule_missing": {"TiN(100)": {"cell": "1.78 nm², with 251 atoms in the slab and its layer, 2×2 k-points and a cutoff of 540 eV", "not_searched": ["The clean face's reaction CCTBA → C₁₂H₉Co₂O₆* + H*, by C–H scission, with the H going to the face's N wasn't searched here."], "whole_molecule": {"held_by": "no bond or hydrogen bond, going by distances", "shortest_distances_Å": {"its H to an inhibitor's H": 2.24}, "height_of_its_Co_above_the_undisturbed_layer's_highest_heavy_atom_Å": 2.5, "bader_charge_of_the_bound_molecule_e": -0.03, "binding_energy_eV": {"r²SCAN+rVV10": -0.86, "rev-vdW-DF2": -0.72, "optB88-vdW": -1.08, "spread": "0.36 eV (42%)"}, "vibrations": "estimated", "desorption": {"log10_prefactor_per_second_at_250_C": 18.9, "log10_rate_constant_per_second": {"r²SCAN+rVV10": [10.0, 11.7, 12.8], "rev-vdW-DF2": [11.7, "at once", "at once"], "optB88-vdW": [7.4, 9.6, 11.1], "spread": [4.3, null, null]}}}, "fastest_reaction_by_r²SCAN+rVV10_at_250_C": {"equation": "CCTBA → Co₂(CO)₅(C₆H₁₀)* + CO*", "doubts": ["Some of these results are doubtful; see the notes after them."], "sort": "scission of its Co–CO bond", "lengths_at_its_top_Å": {"Co–C, parting": 2.7}, "reaction_energy_eV": {"r²SCAN+rVV10": 0.46, "rev-vdW-DF2": 0.98, "optB88-vdW": 0.34, "spread": "0.64 eV (139%)"}, "vibrations": "estimated", "log10_prefactor_per_second_at_250_C": 9.1, "notes_on_the_results": {"doubts": ["By r²SCAN+rVV10 at 250 °C its product mostly falls back, so its rate rests on the assumed further step, and would be higher if that is quicker, as when its parts move apart on the metal or one of them desorbs."]}}}, "SiO₂": "It wasn't calculated, since this layer isn't shown to stay at any of these temperatures, by any of the methods."}, "run_times": {"about": "Measured hours of all the calculations that this pair draws on, most of which other records share. A card is a GPU.", "programs": ["dft", "dft", "PET-MAD-S 1.6.0", "dft-python", "simple-dftd3 1.7"], "r²SCAN+rVV10": {"core_hours": 2192.19}, "rev-vdW-DF2": {"core_hours": 260.21}, "optB88-vdW": {"core_hours": 226.93}, "HSE06-D3(BJ)": {"core_hours": 47.76, "card_hours": 0.09}, "ωB97M-V": {"core_hours": 233.0, "card_hours": 0.17}, "searches, and other runs": {"core_hours": 864.07, "card_hours": 0.28}}}